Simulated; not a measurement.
{"formula": "ScPt4", "space_group": "Imma", "property": "plasma frequency and Fermi velocity", "method": {"name": "r²SCAN", "program": "The DFT code and BoltzTraP2 26.3.1", "known_error": "In our tests on 28 metals, its plasma frequencies missed the measured ones by 13% in the median and were mostly too high, most of all in the magnets Fe and FeSn, at 1.7 and 2.6 times the measured."}, "notes": ["BoltzTraP2 interpolated the bands from 4098 irreducible k-points. The sums over the Fermi surface are at 300 K, without spin–orbit coupling. The plasma frequency is Drude's, unscreened. All electrons are taken to have one mean free path λ, which isn't calculated. Correlations that make electrons heavier are left out."], "values": {"plasma_frequency_eV": 4.26, "rms_fermi_velocity_1e5_m_per_s": 4.23, "resistivity_times_mean_free_path_1e-16_ohm_m2": 12.9, "lowest_plasma_frequency_eV": 2.98, "highest_plasma_frequency_eV": 5.35, "resistivity_times_mean_free_path_along_best_axis_1e-16_ohm_m2": 9.4, "resistivity_times_mean_free_path_along_worst_axis_1e-16_ohm_m2": 24.6}, "structure": {"cell": {"a": 4.111, "b": 5.563, "c": 13.993}, "sites": [["Sc", "4e", 0, 0.25, 0.3943], ["Pt", "4a", 0, 0, 0], ["Pt", "4e", 0, 0.25, 0.5996], ["Pt", "8h", 0, 0.0061, 0.8079]], "relaxed_in": "r²SCAN", "starting_structure": "a calculated one from the Alexandria database"}, "ground_state": {"method": "r²SCAN", "program": "dft", "energy_above_hull_meV_per_atom": 56, "magnetic_order": "none"}, "notes_on_the_results": {"notes": ["The plasma frequency is 5.35 eV along b, 4.11 along a and 2.98 along c, with a root mean square of 4.26. On their own k-mesh, these sums have 0.62 states per eV and atom at the Fermi level.", "The resistivity times λ is 9.40 × 10⁻¹⁶ Ω m² along b, 11.8 along a and 24.6 along c, with a harmonic mean of 12.9."]}, "run_times": {"this_property": ["r²SCAN single point with band energies, 13 runs (10 atoms, 320 k-points): from 8 s (bands at 93 k-points) to 37 s (bands at 1,025 k-points) on 16 vCPUs, summing to 5.2 min.", "BoltzTraP2, band interpolation and Boltzmann transport, 4 runs (10 atoms, 8 bands): from 4 s (221 irreducible k-points) to 13 s (1,513 irreducible k-points) on 4 vCPUs (AMD EPYC), summing to 30 s.", "BoltzTraP2, band interpolation and Boltzmann transport (10 atoms, 8 bands, 4,098 irreducible k-points): 45 s on 32 vCPUs (AMD EPYC).", "Together these used 1.8 vCPU-hours."]}}